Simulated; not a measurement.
{"molecule": "SOBr", "what": "The cross section and rate for the ionisation of bromooxosulfur by electrons, with its polarisability, in the gas", "formula": "BrOS", "about": "Each species is calculated as one molecule in vacuum, in its lowest form found. Molecules are chosen to fill series, and some have never been made.", "series": ["The ions of MOBr, in the gas", "The ions of S(O)X, in the gas", "The ions of SOₙBr, in the gas", "The ions of SOBrₙ, in the gas"], "method": {"structure": "The lowest form found of the neutral, a doublet, from starts that the learned potential OrbMol-v2 proposed. It was relaxed in ωB97X-D3(BJ), in PySCF.", "cross_section": "The binary-encounter-Bethe (BEB) model of Kim and Rudd (Phys. Rev. A 50, 3954), a formula with no fitted constant, on the binding and kinetic energies of Hartree–Fock orbitals from PySCF 2.15.1. Those are in def2-TZVP. The level with the largest share (81%) of the orbital that ωB97X-D3(BJ)'s ion lacks is moved to ωB97M-V's vertical ionisation energy, as is any that lies above that, and the others keep Hartree–Fock's energies, which are often too deep. The rates depend strongly on those levels, so they're rougher than the peak. It's the total over all the ions that a collision gives, but leaves out excitation followed by autoionisation. Orbitals of like energies are listed together. Atoms beyond Ne have that basis uncontracted, and SBKJC core potentials, after Huo and Kim (Chem. Phys. Lett. 319, 576). Ionisation from those cores is left out.", "on_G₀W₀'s_levels": "The same sum, on ωB97X-D3(BJ)'s orbitals in that basis, with their binding energies from PySCF's G₀W₀ (density-fitted, by analytic continuation), and with no level moved. Each estimates a band of the photoelectron spectrum, without spin–orbit coupling, though beyond about 20 eV a real band often breaks up into satellites. Levels that DFT puts deeper than 40 eV only keep DFT's energies, and are marked so. A level's make-up is Löwdin's, in the free atoms' orbitals. Each spin has levels of its own, which only roughly stand for the ion's multiplets.", "dipole_and_polarisability": "ωB97M-V without its VV10 term, in PySCF, with all electrons in x2c-TZVPPall and diffuse functions. The polarisability is the electronic part alone, from the dipole in small static fields."}, "checks_against_measurements": ["On 13 measured peak cross sections of main-group molecules (etchants, CO2 and halides of Si, Ga, Ge and Sn), BEB on Hartree–Fock's levels is off by a mean of 1.54 Å² (20.6%), and it misses the limits that were set beforehand (20% in values, 50% in their differences, and 85% of those with the right sign). Its mean signed error is -9.8%, and its largest is 3.71 Å². Its differences between related molecules are 38% off, and 10 of the 11 that are clearly not zero have the right sign. On those 13, BEB on G₀W₀'s levels is off by 22.7%, and misses the limits too. On 7 more (alcohols, oxides of nitrogen and C2H2), which are too few to judge, the two are off by 12.5% and 20.6%, or 16.1% and 19.5% with a rough value for SiMe4.", "The rates, and the cross sections away from the peak, aren't checked.", "On 240 measured photoelectron bands up to 20 eV, of 50 small closed-shell molecules with no metal (matched in order), G₀W₀ is off by a mean of 0.24 eV (1.6%) and at most 1.0 eV, which passes the limit of 3% that was set beforehand. On 58 measured first bands of closed shells, many with heavy atoms, G₀W₀ is off by a mean of 0.15 eV (1.3%) and at most 0.5 eV, which passes the limit of 3% that was set beforehand. Radicals' aren't checked.", "On 16 measured polarisabilities (of hydrides, halides, three metallocenes and OsO4), ωB97M-V is off by a mean of 0.31 Å³ (3.6%), which passes the limit of 6% that was set beforehand, as do its trends. It had no case like this one, so this counts as unchecked."], "vertical_ionisation_energy_eV": {"ωB97M-V": 9.58, "PBE0-D3(BJ)": 9.66, "r²SCAN-D4": 9.51, "B2GP-PLYP-D3(BJ)": 9.45, "CCSD(T)": 9.4}, "Hartree–Fock_orbitals_[binding_eV,kinetic_eV,electrons]": [[10.7, 28.9, 1, "moved to the ionisation energy"], [11.8, 23.7, 1], [12.1, 19.6, 1], [12.1, 28.8, 2], [12.6, 36.3, 1], [13.4, 28.0, 1], [14.4, 29.0, 1], [16.7, 43.4, 1], [17.4, 41.2, 1], [17.4, 45.9, 1], [18.0, 47.3, 1], [18.9, 50.3, 1], [23.0, 34.8, 1], [24.8, 30.5, 1], [29.6, 16.0, 2], [38.1, 59.6, 1], [39.8, 65.9, 1], [561.2, 794.6, 2]], "BEB_cross_section_Å²": {"10 eV": 0.0321, "12 eV": 0.205, "15 eV": 1.16, "20 eV": 2.87, "30 eV": 5.35, "50 eV": 7.42, "70 eV": 7.86, "100 eV": 7.65, "200 eV": 6.05, "500 eV": 3.54, "1000 eV": 2.14}, "its_peak": {"eV": 74, "Å²": 7.87}, "BEB_rate_coefficient_for_Maxwellian_electrons_m³_per_s": {"kT = 2 eV": {"value": 1.7e-16, "with_the_methods'_highest_and_lowest_ionisation_energies": [1.7e-16, 1.8e-16]}, "kT = 3 eV": {"value": 1.5e-15, "with_the_methods'_highest_and_lowest_ionisation_energies": [1.5e-15, 1.6e-15]}, "kT = 5 eV": {"value": 1e-14, "with_the_methods'_highest_and_lowest_ionisation_energies": [1e-14, 1e-14]}, "kT = 10 eV": {"value": 5.4e-14, "with_the_methods'_highest_and_lowest_ionisation_energies": [5.4e-14, 5.4e-14]}}, "on_G₀W₀'s_levels": {"G₀W₀_levels_[binding_eV,kinetic_eV,electrons,make-up]": [[9.7, 36.5, 1, "49% S 3p, 25% Br 4p"], [11.4, 23.9, 1, "86% Br 4p"], [11.4, 42.6, 1, "46% O 2p, 34% Br 4p"], [11.5, 21.0, 1, "93% Br 4p"], [11.6, 26.6, 1, "83% Br 4p"], [11.7, 37.1, 1, "45% Br 4p, 34% O 2p"], [12.1, 28.0, 1, "71% Br 4p"], [14.3, 35.2, 1, "47% O 2p, 43% S 3p"], [15.2, 45.2, 1, "52% O 2p, 29% S 3p"], [15.7, 43.2, 2, "54% O 2p, 36% S 3p"], [15.8, 39.3, 1, "42% O 2p, 27% S 3p"], [16.1, 42.2, 1, "45% O 2p, 24% S 3p"], [20.7, 33.2, 1, "43% S 3s"], [21.5, 31.9, 1, "44% S 3s"], [25.6, 16.8, 2, "75% Br 4s"], [32.6, 59.2, 1, "58% O 2s, 21% S 3s"], [33.3, 61.2, 1, "60% O 2s, 21% S 3s"], [524.3, 793.9, 2, "100% O 1s", "DFT's"]], "BEB_cross_section_Å²": {"10 eV": 0.0205, "12 eV": 0.269, "15 eV": 1.36, "20 eV": 3.33, "30 eV": 6.08, "50 eV": 8.31, "70 eV": 8.75, "100 eV": 8.47, "200 eV": 6.66, "500 eV": 3.88, "1000 eV": 2.34}, "its_peak": {"eV": 72, "Å²": 8.75}, "BEB_rate_coefficient_for_Maxwellian_electrons_m³_per_s": {"kT = 2 eV": 2e-16, "kT = 3 eV": 1.8e-15, "kT = 5 eV": 1.2e-14, "kT = 10 eV": 6.1e-14}, "agreement": "Its first level, at 9.68 eV, is 1% above ωB97M-V's vertical ionisation energy without its spin–orbit shift. Its peak is 11% above that on Hartree–Fock's levels, and its rate at kT = 3 eV is 17% above theirs."}, "in_ωB97M-V": {"dipole_moment_D": 1.56, "mean_polarisability_Å³": 7.2}, "atoms_in_ωB97X-D3(BJ)_Å": "S 0.000 0.000 0.000; O -0.514 -0.161 1.361; Br 1.847 -1.182 -0.228", "run_times": ["ωB97X-D3(BJ) relaxations of a neutral species, with its vibrations, and its single points in four functionals and with spin–orbit coupling, and its ions at that structure, its Hartree–Fock orbitals and its dipole in small fields, in PySCF (3 atoms): 163 s on 4 vCPUs (AMD EPYC).", "ωB97X-D3(BJ) single points of a neutral and its cation, with the neutral's Hartree–Fock orbitals and G0W0 levels, in PySCF (3 atoms): 28 s on 4 vCPUs (AMD EPYC)."]}